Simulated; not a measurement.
{"formula": "MgPtO3", "space_group": "R3c", "property": "Pockels effect", "method": {"name": "r²SCAN perturbation theory for χ⁽²⁾, the Raman tensors, the Born charges and the vibrations at Γ, in a clamped cell at 0 K and at low optical frequency", "program": "The DFT code, with our own scripts for combining those by Veithen, Gonze and Ghosez's formula", "known_error": "In our tests on ten bulk crystals with gaps over 1.5 eV in r²SCAN, a main entry was typically 16% from the measured one and 0.6 to 1.3 times it, but three or four times off against films of AlN and GaN, and other entries were rougher."}, "notes": ["r is in Voigt's notation, with x along a and z along c. Symmetry gives the entries that aren't listed, and all change sign in the inverted crystal.", "Each largest value is over all polarisations of the light and directions of the field. The field's sense, which isn't given, is the one that makes r positive, and its parts' signs follow that.", "A field E changes the refractive index n by −n³rE/2.", "The values leave out spin–orbit coupling.", "The remaining notes are on the crystal's structure and ground state.", "In our tests on compounds of Rh, Ir, Pd, Pt or Au with oxygen or a halogen, the gap in r²SCAN was typically 30 to 50% narrower than HSE06's, which may itself be too wide."], "values": {"largest_r_pm_per_V": 1.84, "largest_n3r_pm_per_V": 46.7, "largest_n3r_over_the_permittivity_along_the_field_pm_per_V": 3.77, "of_the_largest_r": {"light_polarised": "along c", "field": "along c", "electrons_part_pm_per_V": 0.55, "ions_part_pm_per_V": 1.28, "clamped_permittivity_along_the_field": 12.4, "vibrations_that_give_most": [{"frequency_cm-1": 585, "part_pm_per_V": 0.87, "kinetic_energy": "93% on O"}, {"frequency_cm-1": 381, "part_pm_per_V": 0.46, "kinetic_energy": "87% on O"}, {"frequency_cm-1": 274, "part_pm_per_V": -0.2, "kinetic_energy": "67% on Mg, 17% on O and 16% on Pt"}]}, "r_pm_per_V": {"r33": -1.84, "r22": 1.27, "r51": 0.61, "r13": -0.05}, "electrons_parts_pm_per_V": {"r33": -0.55, "r22": 1.25, "r51": 0.88, "r13": 0.96}, "ions_parts_pm_per_V": {"r33": -1.28, "r22": 0.02, "r51": -0.27, "r13": -1.01}, "refractive_indices_for_light_polarised": {"across c": 2.808, "along c": 2.942}}, "structure": {"cell": {"a": 5.149, "c": 13.722}, "sites": [["Mg", "6a", 0, 0, 0], ["Pt", "6a", 0, 0, 0.2027], ["O", "18b", 0.0348, 0.3631, 0.273]], "relaxed_in": "r²SCAN", "starting_structure": "a calculated one from the Open Quantum Materials Database"}, "ground_state": {"method": "r²SCAN", "program": "dft", "energy_above_hull_meV_per_atom": 21, "magnetic_order": "none"}, "notes_on_the_results": {"notes": ["The electrons' response keeps r²SCAN's own gap, which is about 1.6 eV on its k-mesh, though a mesh can miss the band edges. The cell is clamped, as above its acoustic resonances, so the part that a piezoelectric strain adds is left out.", "The product n³r is largest for about the same light and field as r.", "The ratio of n³r to the clamped permittivity along the field is largest for about the same light and field as r."]}, "run_times": {"this_property": ["r²SCAN DFPT Raman tensors and χ⁽²⁾ with their ground state (10 atoms, 5×5×5 k-mesh, further k-points of its own for the field's response): 1.7 min on 16 vCPUs (Intel Xeon).", "r²SCAN DFPT Γ-point phonons, permittivity and Born charges with their ground state (10 atoms, 162 k-points, further k-points of its own for the field's response): 2.0 min on 4 vCPUs (Intel Xeon 6975P-C).", "Together these used 35 vCPU-minutes."]}}